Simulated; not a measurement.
{"series": "Ta(CH3O)5* → Ta(CH3O)4* + CH3O*, on the clean faces of conductors", "what_changes": "the face", "about": "These values are gathered from the members' own records, and the series may have further members that aren't given here. A pair of members is compared in the methods that have both. The methods disagree on it if two put it in opposite orders, each by more than any stated margin, and it's otherwise too close to tell if one is within that margin. Signs are counted likewise. A percentage is null where the mean size is within the margin. Agreement between methods doesn't show that they're right.", "quantities": [{"quantity": "the reaction's energy, in eV", "methods_and_checks": ["Plane-wave PAW DFT. rev-vdW-DF2 made the structures and vibrations, from starts that learned potentials proposed, and r²SCAN+rVV10, optB88-vdW and RPBE are single points on those structures. optB88-vdW is close kin to rev-vdW-DF2, so their agreement shows little, and RPBE has no dispersion, so it binds large fragments too weakly. A star marks what is adsorbed. Each fragment is alone in its cell on a clean face, where a film that grows is crowded and rough. Energies are electronic, with no zero-point energy unless they say so. Against 9 binding energies of H, O and small molecules on Ru, Rh and Ir, derived from measurements, the mean absolute error was 0.33 eV (29% of the mean size) in rev-vdW-DF2, 0.49 (43%) in r²SCAN+rVV10, 0.33 (29%) in optB88-vdW and 0.29 (25%) in RPBE. In rev-vdW-DF2, all of them were too strong. RPBE's error is mostly that of NH₃ and two alkanes, which it binds too weakly or not at all. In rev-vdW-DF2, 7 differences between them of over 0.2 eV (0.61 on average) were 25% off, and 100% had the right sign. So rev-vdW-DF2 missed our pass mark (0.2 eV and 25%, with differences under 50% off and 85% right in sign). Trends between faces are barely tested. No measured case had a halogen, a precursor or a large ligand, or was on Mo or a compound. In all 26 whole reactions that were checked against tabulated enthalpies (of metal halides, carbonyls and RuO₄), all four methods put the way from the gaseous precursor to the film too far uphill, by a mean 1.6 to 1.9 eV a molecule (47% to 57% of the mean size). Their spread doesn't show this error, and how it's shared among the steps is unknown."], "members": [{"member": "Al₃Ta(110)", "rev-vdW-DF2": -0.17, "r²SCAN+rVV10": -0.06, "optB88-vdW": -0.15, "RPBE": -0.06}, {"member": "TaSi₂(10-12)", "rev-vdW-DF2": -0.77, "r²SCAN+rVV10": -0.78, "optB88-vdW": -0.8, "RPBE": -1.53}, {"member": "ε-TaN(10-11)", "rev-vdW-DF2": -1.35, "r²SCAN+rVV10": -1.41, "optB88-vdW": -1.33, "RPBE": -1.18}], "agreement": {"margin": 0.05, "all methods but RPBE": {"on_each_member's_sign": {"agree": 3, "disagree": 0}, "on_each_pair's_order": {"agree": 3, "disagree": 0}}, "all methods": {"on_each_member's_sign": {"agree": 3, "disagree": 0}, "on_each_pair's_order": {"agree": 2, "disagree": 1}}, "r²SCAN+rVV10 against rev-vdW-DF2": {"on_each_member's_sign": {"agree": 3, "disagree": 0}, "on_each_pair's_order": {"agree": 3, "disagree": 0}, "mean_difference": 0.0133, "mean_absolute_difference_as_percent_of_the_mean_size": 7.9, "mean_absolute_difference_in_changes_between_members_as_percent_of_their_mean_size": 14.4}, "optB88-vdW against rev-vdW-DF2": {"on_each_member's_sign": {"agree": 3, "disagree": 0}, "on_each_pair's_order": {"agree": 3, "disagree": 0}, "mean_difference": 0.00333, "mean_absolute_difference_as_percent_of_the_mean_size": 3.1, "mean_absolute_difference_in_changes_between_members_as_percent_of_their_mean_size": 4.2}, "RPBE against rev-vdW-DF2": {"on_each_member's_sign": {"agree": 3, "disagree": 0}, "on_each_pair's_order": {"agree": 2, "disagree": 1}, "mean_difference": -0.16, "mean_absolute_difference_as_percent_of_the_mean_size": 45.4, "mean_absolute_difference_in_changes_between_members_as_percent_of_their_mean_size": 78.8}}}, {"quantity": "the barrier, as the rise from the reactants to the highest of them, the top and the products, in eV", "methods_and_checks": ["Plane-wave PAW DFT. rev-vdW-DF2 made the structures and vibrations, from starts that learned potentials proposed, and r²SCAN+rVV10, optB88-vdW and RPBE are single points on those structures. optB88-vdW is close kin to rev-vdW-DF2, so their agreement shows little, and RPBE has no dispersion, so it binds large fragments too weakly. A star marks what is adsorbed. Each fragment is alone in its cell on a clean face, where a film that grows is crowded and rough. Energies are electronic, with no zero-point energy unless they say so. Against 15 barriers of small molecules on Ru, Rh, Ir and NiAl, derived from measurements (three are those of functionals that match molecular beams, one of them RPBE), the mean absolute error was 0.41 eV (46% of the mean size) in rev-vdW-DF2, 0.50 (55%) in r²SCAN+rVV10, 0.35 (39%) in optB88-vdW and 0.16 (18%) in RPBE. On average rev-vdW-DF2 put the 7 from the gas 0.56 eV (77%) too low, the 5 splittings on the surface 0.29 eV (31%) too low and the 3 recombinations 0.28 eV (22%) too high. In rev-vdW-DF2, 29 differences between them of over 0.2 eV (0.87 on average) were 58% off, and 86% had the right sign. So rev-vdW-DF2 missed our pass mark (0.2 eV and 25%, with differences under 50% off and 85% right in sign). RPBE met it. Trends between faces are barely tested. No measured case had a halogen, a precursor or a large ligand, or was on Mo or a silicide. In all 26 whole reactions that were checked against tabulated enthalpies (of metal halides, carbonyls and RuO₄), all four methods put the way from the gaseous precursor to the film too far uphill, by a mean 1.6 to 1.9 eV a molecule (47% to 57% of the mean size). Their spread doesn't show this error, and how it's shared among the steps is unknown."], "members": [{"member": "Al₃Ta(110)", "note": "On the lowest proposed path DFT found no saddle, and its start relaxed straight to the products. ", "rev-vdW-DF2": 0.41, "r²SCAN+rVV10": 0.47, "optB88-vdW": 0.41, "RPBE": 0.75}, {"member": "TaSi₂(10-12)", "rev-vdW-DF2": 0.01, "r²SCAN+rVV10": 0.0, "optB88-vdW": 0.0, "RPBE": 0.03}, {"member": "ε-TaN(10-11)", "rev-vdW-DF2": 0.42, "r²SCAN+rVV10": 0.47, "optB88-vdW": 0.39, "RPBE": 0.23}], "agreement": {"margin": 0.05, "all methods but RPBE": {"on_each_member's_sign": {"agree": 2, "disagree": 0, "too_close_to_tell": 1}, "on_each_pair's_order": {"agree": 2, "disagree": 0, "too_close_to_tell": 1}}, "all methods": {"on_each_member's_sign": {"agree": 2, "disagree": 0, "too_close_to_tell": 1}, "on_each_pair's_order": {"agree": 2, "disagree": 0, "too_close_to_tell": 1}}, "r²SCAN+rVV10 against rev-vdW-DF2": {"on_each_member's_sign": {"agree": 2, "disagree": 0, "too_close_to_tell": 1}, "on_each_pair's_order": {"agree": 2, "disagree": 0, "too_close_to_tell": 1}, "mean_difference": 0.0333, "mean_absolute_difference_as_percent_of_the_mean_size": 14.3, "mean_absolute_difference_in_changes_between_members_as_percent_of_their_mean_size": 17.1}, "optB88-vdW against rev-vdW-DF2": {"on_each_member's_sign": {"agree": 2, "disagree": 0, "too_close_to_tell": 1}, "on_each_pair's_order": {"agree": 2, "disagree": 0, "too_close_to_tell": 1}, "mean_difference": -0.0133, "mean_absolute_difference_as_percent_of_the_mean_size": 4.8, "mean_absolute_difference_in_changes_between_members_as_percent_of_their_mean_size": 7.3}, "RPBE against rev-vdW-DF2": {"on_each_member's_sign": {"agree": 2, "disagree": 0, "too_close_to_tell": 1}, "on_each_pair's_order": {"agree": 2, "disagree": 0, "too_close_to_tell": 1}, "mean_difference": 0.0567, "mean_absolute_difference_as_percent_of_the_mean_size": 65.5, "mean_absolute_difference_in_changes_between_members_as_percent_of_their_mean_size": 129.3}}}]}